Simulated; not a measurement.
{"series": "Capture at the levels of N_i–N_i in monoclinic HfO₂", "what_changes": "the charge", "about": "These values are gathered from the members' own records, and the series may have further members that aren't given here. A pair of members is compared in the methods that have both. The methods disagree on it if two put it in opposite orders, each by more than any stated margin, and it's otherwise too close to tell if one is within that margin. Signs are counted likewise. A percentage is null where the mean size is within the margin. Agreement between methods doesn't show that they're right.", "quantities": [{"quantity": "the level above the valence band, in eV", "methods_and_checks": ["DFT, in supercells of 120 to 224 sites, with the screened hybrid HSE06, r²SCAN with 1/ε∞ of exact exchange (DD-r²SCAN), the middle-range hybrid HISS and plain r²SCAN. Each has its own band edges and its own curves, along the line between the two charges' minima. A small v is a vacancy. HSE06's levels passed their lab check, missing 55 measured ones, mostly in Si, Ge and GaN, by 0.13 eV on average (10% of the gap), while HISS's and r²SCAN's failed it. HSE06's differences within a host missed by 0.14 eV, nearly their own mean size, its only three in oxides were about 0.4 eV too shallow, and no gate oxide or silicon nitride was checked."], "members": [{"member": "(+3/+2)", "note": "+3 is never the stable charge. Its own record has further notes. It's outside the gap in r²SCAN.", "DD-r²SCAN": 0.78, "HISS": 0.8}, {"member": "(+1/0)", "note": "+1 is never the stable charge. Its own record has further notes.", "HSE06": 1.28, "DD-r²SCAN": 1.6, "HISS": 1.87, "r²SCAN": 0.24}, {"member": "(0/-1)", "note": "Its own record has further notes.", "HSE06": 3.35, "DD-r²SCAN": 3.76, "HISS": 3.91, "r²SCAN": 2.59}, {"member": "(-1/-2)", "HSE06": 3.41, "DD-r²SCAN": 3.93, "HISS": 4.07, "r²SCAN": 2.66}, {"member": "(-2/-3)", "note": "-3 is never the stable charge. Its own record has further notes.", "HSE06": 4.32, "DD-r²SCAN": 4.73, "HISS": 4.94, "r²SCAN": 3.5}]}, {"quantity": "the mean of the two charges' relaxation energies, in eV", "methods_and_checks": ["DFT, in supercells of 120 to 224 sites, with the screened hybrid HSE06, r²SCAN with 1/ε∞ of exact exchange (DD-r²SCAN), the middle-range hybrid HISS and plain r²SCAN. Each has its own band edges and its own curves, along the line between the two charges' minima. A small v is a vacancy. These missed their lab check: 20 in HSE06, mostly in GaN, were too large by 0.17 eV on average (53% of their mean), as an offset and not a factor, though changes within a host were good to 28%."], "members": [{"member": "(+3/+2)", "note": "+3 is never the stable charge. Its own record has further notes. HSE06's, DD-r²SCAN's and r²SCAN's rest on an extended curve.", "HSE06": 1.14, "DD-r²SCAN": 1.26, "HISS": 1.35}, {"member": "(+1/0)", "note": "+1 is never the stable charge. Its own record has further notes. r²SCAN's rests on an extended curve.", "HSE06": 1.92, "DD-r²SCAN": 1.97, "HISS": 2.15}, {"member": "(0/-1)", "note": "Its own record has further notes.", "HSE06": 1.65, "HISS": 1.79, "r²SCAN": 1.52}, {"member": "(-1/-2)", "HSE06": 1.2, "DD-r²SCAN": 1.24, "HISS": 1.31, "r²SCAN": 1.1}, {"member": "(-2/-3)", "note": "-3 is never the stable charge. Its own record has further notes.", "HSE06": 1.5, "DD-r²SCAN": 1.56, "HISS": 1.65, "r²SCAN": 1.37}]}, {"quantity": "the classical barrier to capturing an electron, in eV, where the level is in the gap and the curves give one under 2.5", "methods_and_checks": ["DFT, in supercells of 120 to 224 sites, with the screened hybrid HSE06, r²SCAN with 1/ε∞ of exact exchange (DD-r²SCAN), the middle-range hybrid HISS and plain r²SCAN. Each has its own band edges and its own curves, along the line between the two charges' minima. A small v is a vacancy. These missed their lab check: half of 16 in HSE06 were 0.12 to 2.3 eV where the measured activation energy is under 0.09, so a high one doesn't show that the real capture is slow."], "members": [{"member": "(+3/+2)", "note": "+3 is never the stable charge. Its own record has further notes. HSE06's is over 2.5."}, {"member": "(+1/0)", "note": "+1 is never the stable charge. Its own record has further notes."}, {"member": "(0/-1)", "note": "Its own record has further notes. HSE06's is not found, as the level stops moving."}, {"member": "(-1/-2)"}, {"member": "(-2/-3)", "note": "-3 is never the stable charge. Its own record has further notes.", "HSE06": 0.0, "DD-r²SCAN": 0.03, "HISS": 0.0, "r²SCAN": 0.02}]}, {"quantity": "the classical barrier to capturing a hole, in eV, where the level is in the gap and the curves give one under 2.5", "methods_and_checks": ["DFT, in supercells of 120 to 224 sites, with the screened hybrid HSE06, r²SCAN with 1/ε∞ of exact exchange (DD-r²SCAN), the middle-range hybrid HISS and plain r²SCAN. Each has its own band edges and its own curves, along the line between the two charges' minima. A small v is a vacancy. These missed their lab check: half of 16 in HSE06 were 0.12 to 2.3 eV where the measured activation energy is under 0.09, so a high one doesn't show that the real capture is slow."], "members": [{"member": "(+3/+2)", "note": "+3 is never the stable charge. Its own record has further notes. DD-r²SCAN's rests on an extended curve.", "DD-r²SCAN": 0.04, "HISS": 0.06}, {"member": "(+1/0)", "note": "+1 is never the stable charge. Its own record has further notes. DD-r²SCAN's rests on an extended curve.", "HSE06": 0.01, "DD-r²SCAN": 0.04, "HISS": 0.01}, {"member": "(0/-1)", "note": "Its own record has further notes."}, {"member": "(-1/-2)"}, {"member": "(-2/-3)", "note": "-3 is never the stable charge. Its own record has further notes."}]}]}